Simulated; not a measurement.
{"formula": "TlCl", "space_group": "Pm-3m", "property": "the electronic and static permittivities, Born charges and optical vibrations at Γ", "method": {"name": "the dielectric response, starting from the crystal as relaxed in r²SCAN+D3", "program": "our DFT code", "run_in": "r²SCAN+D3", "as_run": ["Our DFT code calculated the response to a field and the vibrations at Γ by perturbation theory in r²SCAN+D3, for the relaxed crystal."], "by_quantity": ["birefringence: r²SCAN+D3, of the electrons alone, at long wavelengths; in size", "refractive index: r²SCAN+D3, of the electrons alone, at long wavelengths"], "in_general": "Perturbation theory gives the electronic permittivity and, except in most magnets, the Born charges. Where it can't take the ground state's functional, another stands in. Harmonic vibrations give the ions' part. Against measurements, r²SCAN's electronic permittivity was typically 5% off (HSE06's 2%), at worst 31% high or 66% low, and the top frequency 3%. Across 120 crystals, r²SCAN's static permittivity was typically 4% off below 20, and 21% above. Our DFT code gives the electrons' response and force constants. A repeat uses VASP. Our own scripts take slopes where runs give only forces or Berry phases, impose symmetry and sum rules, find the modes, and apply Gonze and Lee's formulas."}, "notes": ["Our DFT code calculated the response to a field and the vibrations at Γ by perturbation theory in r²SCAN+D3, for the relaxed crystal."], "caution": "Some of these results are doubtful; see the notes after them.", "values": {"electronic_permittivity": 5.05, "static_permittivity": 45.7, "refractive_index": 2.247, "birefringence": 0, "lowest_optical_vibration_at_Γ_in_cm⁻¹": 55, "highest_vibration_at_Γ_without_the_longitudinal_shift_in_cm⁻¹": 55, "highest_vibration_at_Γ_with_the_longitudinal_shift_in_cm⁻¹": 166}, "structure": {"cell": {"a": 3.81}, "sites": [["Tl", "1a", 0, 0, 0], ["Cl", "1b", 0.5, 0.5, 0.5]], "relaxed_in": "r²SCAN+D3", "starting_structure": "a measured one from the Crystallography Open Database"}, "notes_on_the_results": {"notes": ["Electronic permittivity ε∞, with the ions held: 5.05. Well below the gap and above the vibrations, the mean gives a refractive index of 2.247.", "Born charges in e, as means over directions: Tl +2.05, Cl −2.05.", "Static permittivity, with the ions free and the cell held: 45.7. The ions' part comes from the vibration at 55 cm⁻¹, whose kinetic energy is 85% Cl and 15% Tl.", "Optical vibrations at Γ, without the longitudinal shift, in cm⁻¹: 55* (×3). Those marked * are infrared-active. With the field that a long polar wave brings, the highest frequency in any direction is 166 cm⁻¹."], "on_the_method": {"caveats": ["D3's coefficients change steeply with this crystal's size, which may have given it a false cell, energy, modulus or magnetic order."]}}, "run_times": {"this_calculation": ["Our DFT code, r²SCAN+D3 DFPT Γ-point phonons, permittivity and Born charges with their ground state (2 atoms, 256 k-points, 256-point k-mesh for the field's response in a reduced basis): 25 s on 4 vCPUs (Intel Xeon).", "Our DFT code, r²SCAN+D3 DFPT Γ-point phonons with their ground state (2 atoms, 11×11×11 k-mesh): 10 s on 4 vCPUs (Intel Xeon).", "Together these used 2.3 vCPU-minutes."]}}